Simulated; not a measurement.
{"formula": "FeMoTe2", "space_group": "P3m1", "property": "one free layer's structure and bands, and the energy to peel it off the crystal", "method": {"name": "r²SCAN+rVV10, with HSE06 for the gap that is marked so", "program": "dft", "known_error": "Layers with moments or a Hubbard U are all but untested against measurement, and in our tests of r²SCAN+rVV10 on others its exfoliation energies lay within the wide scatter of measurements for three crystals and 35% under the one measurement for a fourth, the gaps of 11 monolayers were on average a fifth narrower than tunnelling spectra give on a substrate (which itself narrows them), and the ionisation energies of three dichalcogenides were within 0.15 eV of the usual values on a substrate, so that with the narrow gaps their affinities came out 0.4 to 0.6 eV too large, while wide-gap BN's ionisation energy was 1.5 eV too small. Those tests were all without HSE06."}, "notes": ["The gap is called direct or indirect in the zone of the layer's magnetic cell.", "X lies along the layer's a, and Y along its b.", "The layer is polar, so its ionisation energies and affinities are for its lower face and then its upper one, by the heights in its structure.", "The layer's other figures leave out spin–orbit coupling.", "The free layer keeps the order of spins that it has within the crystal, and no other was tried.", "The crystal's spins or orbitals distort it. The bulk structure given here averages that out, but the layer keeps it, and its strain and contacts are counted from the distorted crystal.", "The shortest contact between the crystal's layers is Te–Te.", "The layer was relaxed with about 14 Å of vacuum between its images, keeping its symmetry, and wasn't tested for distortions or unstable vibrations. Its cell is converged to about 0.3% by its stress, with any steps made between relaxations in fixed cells.", "The space group and the ground state are the bulk crystal's, as are the sizes of the errors in the later notes, though their warnings about the method hold for the layer too.", "The remaining notes are on the crystal's structure and ground state.", "r²SCAN's large moments can open a gap in a chalcogenide or pnictide of Fe, Co or Ni that is really a metal, as FeSe is, though a real gap may also be over twice as wide.", "r²SCAN+rVV10 can choose the wrong magnetic order, or give one to a crystal that really has none.", "r²SCAN puts the magnetic metals Cr, Fe and Co too low in energy beside many of their compounds, so this crystal's energy above the hull may be too high."], "caution": "Some of these results are doubtful; see the notes after them.", "values": {"exfoliation_energy_meV_per_Å2": 24.0, "exfoliation_energy_meV_per_atom": 80, "layer_band_gap_eV": 0.31, "layer_gap_is_direct": false, "layer_least_direct_gap_eV": 0.43, "layer_valence_top_at": "Γ", "layer_conduction_bottom_at": "a point 0.5 of the way from Γ to X", "layer_band_gap_with_spin_orbit_eV": 0.28, "layer_ionisation_energy_eV": [4.42, 4.32], "layer_electron_affinity_eV": [4.11, 4.01], "layer_step_in_vacuum_level_eV": 0.1, "layer_magnetic_order": "antiferromagnetic", "layer_thickness_between_outermost_nuclei_Å": 3.68, "layer_strain_when_freed_percent": {"least": -0.1, "greatest": 0.4}, "layer_spacing_in_the_crystal_Å": 6.93, "shortest_contact_between_layers_Å": 3.93}, "structure": {"free_layer": {"layer_group_in_its_standard_setting": "cm11", "cell": {"a": 3.983, "b": 6.749, "gamma": 90.0}, "columns": ["element", "x", "y", "height_Å", "moment_within_its_sphere_μB"], "atoms": [["Fe", 0.0, 0.2532, -0.665, -1.56], ["Fe", 0.5, 0.7532, -0.665, 1.56], ["Mo", 0.0, 0.5834, 0.149, -0.09], ["Mo", 0.5, 0.0834, 0.149, 0.09], ["Te", 0.0, 0.9151, -1.842, 0.0], ["Te", 0.5, 0.415, -1.842, 0.0], ["Te", 0.0, 0.2474, 1.842, -0.01], ["Te", 0.5, 0.7474, 1.842, 0.01]], "relaxed_in": "r²SCAN+rVV10"}, "bulk_crystal": {"cell": {"a": 3.934, "c": 6.931}, "sites": [["Fe", "1a", 0, 0, 0], ["Mo", "1b", "1/3", "2/3", 0.117], ["Te", "1a", 0, 0, 0.3609], ["Te", "1c", "2/3", "1/3", 0.8295]], "relaxed_in": "r²SCAN+rVV10", "starting_structure": "a calculated one from the Alexandria database"}}, "ground_state": {"method": "r²SCAN+rVV10", "program": "dft", "energy_above_hull_meV_per_atom": 174, "magnetic_order": "antiferromagnetic"}, "notes_on_the_results": {"notes": ["Where the edges lie is less sure than the gap, since other valleys may come close.", "In HSE06, by the DFT code, at the same positions and without spin–orbit coupling or a dipole correction, the layer's gap is 0.57 eV. The moments change markedly in HSE06: one on Fe is 2.39 μB, against 1.56 μB in r²SCAN+rVV10. The crystal's gap in HSE06 is 0.13 eV. The crystal's moments change markedly in HSE06: one on Fe is 2.36 μB, against 1.41 μB in r²SCAN+rVV10.", "In the DFT code's r²SCAN+rVV10, with no dipole correction, the layer's gap is 0.28 eV with spin–orbit coupling and 0.31 eV without. The gaps alone don't show whether it has inverted the bands. The run with the coupling was started with the spins along the layer's normal.", "A gap from a run that may have left the layer's own state isn't given as a value.", "The cell given is the layer's magnetic one, with 2 times the area of its chemical cell.", "The remaining notes are on the crystal's structure and ground state.", "In its magnetic order, a distortion strains the crystal by up to 0.9% and shifts atoms by up to 0.02 Å, which is averaged out in the structure that is given."]}, "run_times": {"this_property": ["r²SCAN+rVV10 single point, 6 runs (8 atoms, spin-polarised): from 16 s (112 k-points, cell with vacuum) to 4.2 min (1,120 k-points) on 16 vCPUs (Intel Xeon), summing to 13 min.", "r²SCAN+rVV10 single point (8 atoms, 40 k-points, spin-polarised, cell with vacuum): 21 s on 4 vCPUs (Intel Xeon).", "r²SCAN+rVV10 relaxation in a fixed cell, 4 runs (8 atoms, 112 k-points, spin-polarised, cell with vacuum, 5 steps): 34 s to 3.5 min each on 16 vCPUs (Intel Xeon), summing to 5.7 min.", "r²SCAN+rVV10 single point with band energies, 5 runs (8 atoms, spin-polarised): from 22 s (30 k-points, bands at 14 k-points) to 62 s (40 k-points, bands at 87 k-points, cell with vacuum) on 16 vCPUs (Intel Xeon), summing to 2.9 min.", "HSE06 single point with band energies, 4 runs (8 atoms, spin-polarised): from 48 s (48 k-points, bands at 5 k-points) to 1.7 min (18 k-points, bands at 4 k-points) on 16 vCPUs (Intel Xeon), summing to 4.7 min.", "PBEsol+U single point, 6 runs (8 atoms, spin-polarised): from 5 s (18 k-points) to 9 s (8 k-points, cell with vacuum) on 4 vCPUs (Intel Xeon), summing to 44 s.", "PBEsol+U search for the lowest filling of the orbitals, 2 runs (8 atoms, spin-polarised, light settings): 40 s (18 k-points) and 49 s (8 k-points, cell with vacuum) on 4 vCPUs (Intel Xeon).", "HSE06 single point (8 atoms, 48 k-points, spin-polarised): 31 s on 16 vCPUs (Intel Xeon).", "r²SCAN+rVV10+SOC single point with band energies, 2 runs (8 atoms, 30 k-points): 58 s (with a search for the band edges over many further k-points) and 73 s (bands at 14 k-points) on 16 vCPUs (Intel Xeon).", "Together these used 7.8 vCPU-hours."]}}